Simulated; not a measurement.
{"formula": "Ba2TlIn", "space_group": "Amm2", "property": "optical response and colour of a metal", "method": {"name": "r²SCAN", "program": "dft", "known_error": "In our tests on 21 metals, its reflectance near 633 nm missed the measured one by 4 percentage points in the median, but by 19 to 28 in copper, TiN and AuAl₂, and in an earlier test by 38 in VN."}, "notes": ["The spectrum is that of independent particles, without local fields or spin–orbit coupling. The free electrons' damping isn't calculated, but taken as 0.1 eV. The transitions between bands are smeared by 0.1 eV, and their lifetimes, which would smooth peaks and dips, are left out.", "A reflectance is a flat surface's at normal incidence, and the colour is that of its mirror reflection in daylight. They and ε are means over polarisations. The film is free-standing and has that mean ε, and the sunlight is AM1.5G. The sphere is far smaller than the wavelength, and a value for a range is a mean over photon energy.", "The lowest plasmon is taken as the first energy at which ε₁ rises through zero with an ε₂ under 2, or under 5 if that zero is sharp. The strongest peak of energy loss can lie far higher. Over 8 eV ε₁ often grazes zero, so the plasmon can be many eV wide, and another zero could have counted. Its energy hasn't been tested against measurement."], "structure": {"cell": {"a": 5.677, "b": 8.288, "c": 12.569}, "sites": [["Ba", "2a", 0, 0, 0], ["Ba", "2a", 0, 0, 0.4564], ["Ba", "2b", 0.5, 0, 0.2036], ["Ba", "2b", 0.5, 0, 0.6578], ["Tl", "4d", 0, 0.2082, 0.7465], ["In", "4e", 0.5, 0.2012, 0.9114]], "relaxed_in": "r²SCAN", "starting_structure": "a calculated one from the Open Quantum Materials Database"}, "values": {"unscreened_plasma_energy_of_free_electrons_eV": 2.03, "least_unscreened_plasma_energy_over_polarisations_eV": 1.97, "polarisation_of_plasmon_and_onset": "none, as they are those of the mean ε", "lowest_plasmon_eV": 9.37, "interband_onset_eV": null, "reflectance_percent": {"450 nm": 57, "550 nm": 57, "633 nm": 55, "650 nm": 54}, "permittivity_at_633_nm": {"ε1": 0.28, "ε2": 21}, "interband_ε2": {"0.5 eV": 29, "0.75 eV": 28, "1 eV": 44, "1.25 eV": 31, "1.5 eV": 21, "2 eV": 21, "3 eV": 10, "5 eV": 3.2}, "colour_CIELAB": {"L*": 80, "a*": -2, "b*": -1, "C*": 2}, "sunlight_absorbed_by_an_opaque_piece_percent": 43, "daylight_through_a_10_nm_film_percent": 23, "width_of_hyperbolic_range_eV": 0.0, "absorption_of_a_small_sphere_in_water_um2_per_um3": {"400 to 700 nm": 17, "700 to 1350 nm": 5.4}, "mean_interband_ε2_from_800_to_2500_nm": 31}, "ground_state": {"method": "r²SCAN", "program": "dft", "energy_above_hull_meV_per_atom": 3, "magnetic_order": "none"}, "notes_on_the_results": {"notes": ["The free electrons' plasma energy is 2.03 eV (2.1 along a, 2.0 along b and 2.0 along c). The mean ε₁ first rises through zero at 0.34 eV, but with an ε₂ of 46 that is too damped to count as a plasmon. The lowest zero that is sharp, or has little loss, is the plasmon at 9.37 eV.", "Up to 8 eV, the mean ε₂ of the transitions between bands has a local peak of 44 at 1.0 eV. It is already over 1 at 0.3 eV, the lowest energy that is looked at, so no onset is given. A clear window, in which it stays under 1 just above the plasmon, is looked for only where the plasmon lies under 5 eV.", "At 633 nm, by axis, ε is −1.8 + 25i along a, −1.8 + 20i along b and 4.4 + 19i along c. Depending on the polarisation, it reflects 59% along a, 56% along b and 49% along c, a contrast of 10 points.", "The absorption of a small sphere of it in water has no strong, clear peak between 0.5 and 5 eV, but rises to 158 μm² per μm³ by 5 eV. The sphere's plasmon needs ε₁ near −3.5 and a small ε₂.", "From 1.72 eV to 2.31 eV, ε₁ is negative for one polarisation and positive for another, and that is the widest of several such stretches. But to count as hyperbolic it has to be larger in size than ε₂ in both, and no such range is 0.05 eV wide. Within that stretch it comes nearest at 2.06 eV, where ε is −4.5 + 24i along a, −3.3 + 20i along b and 3.4 + 19i along c."]}, "run_times": {"this_property": ["r²SCAN single point with independent-particle optics (8 atoms, 192 k-points, 48-point k-mesh for the optics, 145 bands, k·p interpolation between the k-points): 95 s on 4 vCPUs (Intel Xeon)."]}}